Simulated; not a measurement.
{"formula": "SrCoO3", "space_group": "Pna2_1", "property": "electric field gradients and quadrupole couplings", "method": {"name": "r²SCAN+U (U = 2.3 eV on Co)", "program": "dft", "known_error": "In our tests on 74 crystals, none a known magnet or with a U, 83 quadrupole couplings lay typically 10% from the measured ones, but small ones can be far off, and in four salts with nearly degenerate d orbitals Fe's Mössbauer splittings were mostly 1.6 to 3 times too large."}, "notes": ["The gradients are for atoms at rest. Vzz is the tensor's principal value of largest size. A coupling is the size of eQVzz/h, for the isotope's tabulated quadrupole moment Q (Stone, IAEA, INDC(NDS)-0833, 2021). A site's number counts its element's sites in the structure's order.", "The gradients are those of the magnetic state, whose order, uneven filling of the orbitals or slight distortion can give a site a gradient or an asymmetry that the structure's symmetry forbids. Where it makes a site's atoms differ, the largest is given. An NQR line leaves out the hyperfine field of that order, which would split it.", "The remaining notes are on the crystal's structure and ground state.", "In our tests on oxides, the gap in r²SCAN with a U missed measured ones by 0.5 eV on average, and was about as often too wide as too narrow.", "r²SCAN+U can choose the wrong magnetic order, or give one to a crystal that really has none.", "With a U, an order of the d orbitals can distort a crystal far more than it really does."], "caution": "The crystal's structure or ground state is in some doubt; see the notes after the results.", "values": {"sites": {"Sr": {"Vzz_1e21_V_per_m2": 5.49, "asymmetry": 0.42, "isotope": "87Sr", "quadrupole_coupling_size_MHz": 40.5, "highest_NQR_line_MHz": 6.66}, "Co": {"Vzz_1e21_V_per_m2": -14.9, "asymmetry": 0.35, "Vzz_axis": "at 87° to its shortest bond (to O)", "isotope": "59Co", "quadrupole_coupling_size_MHz": 151, "highest_NQR_line_MHz": 31.9}, "O1": {"Vzz_1e21_V_per_m2": -8.55, "asymmetry": 0.24, "isotope": "17O", "quadrupole_coupling_size_MHz": 5.29, "highest_NQR_line_MHz": 1.57}, "O2": {"Vzz_1e21_V_per_m2": -10.1, "asymmetry": 0.17, "isotope": "17O", "quadrupole_coupling_size_MHz": 6.27, "highest_NQR_line_MHz": 1.87}, "O3": {"Vzz_1e21_V_per_m2": -8.89, "asymmetry": 0.09, "isotope": "17O", "quadrupole_coupling_size_MHz": 5.5, "highest_NQR_line_MHz": 1.65}}}, "structure": {"cell": {"a": 4.849, "b": 9.239, "c": 5.43}, "sites": [["Sr", "4a", 0.2473, 0.085, 0], ["Co", "4a", 0.098, 0.7496, 0.0015], ["O", "4a", 0.1399, 0.3273, 0.2744], ["O", "4a", 0.1477, 0.0957, 0.5021], ["O", "4a", 0.159, 0.3273, 0.7287]], "relaxed_in": "r²SCAN+U (U = 2.3 eV on Co)", "starting_structure": "a guess, made by putting other elements into another crystal's structure, and relaxing or resizing it with learned potentials"}, "ground_state": {"method": "r²SCAN+U", "program": "dft", "energy_above_hull_meV_per_atom": 1, "magnetic_order": "antiferromagnetic", "kind_of_order_is_decided_in_this_method": false}, "notes_on_the_results": {"notes": ["By Löwdin's projections, Co's d orbitals hold 7.13 electrons, and dxy + dx²−y² − (dxz + dyz)/2 − dz² is −0.53, with z along the axis of Vzz. These counts move charge from anions to cations, so they compare only between sites with like neighbours, and to about 0.03 electron. A positive imbalance makes Vzz more positive, but uneven p orbitals, which aren't counted, often outweigh it.", "The remaining notes are on the crystal's structure and ground state.", "The crystal's structure is within 0.1 Å of space group Pnma.", "The crystal's relaxation began in space group Pnma with 20 atoms in the primitive cell, and didn't keep that symmetry.", "The pattern of the opposed spins is in doubt, since the order that was lowest in rougher runs seems to lack a change of structure by which the ground state gained.", "The electrons with a U may settle in several states, and this is the lowest that a search found in this cell."]}, "run_times": {"this_property": ["r²SCAN+U single point with electric field gradients (40 atoms, 96 k-points, spin-polarised): 11 min on 16 vCPUs (AMD EPYC).", "r²SCAN+U single point (40 atoms, 96 k-points, spin-polarised): 6.5 min on 16 vCPUs (AMD EPYC).", "Together these used 4.7 vCPU-hours."]}}